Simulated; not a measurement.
{"formula": "La3AgSi2", "space_group": "Pnma", "property": "electric field gradients and quadrupole couplings", "method": {"name": "r²SCAN", "program": "dft", "known_error": "In our tests on 74 crystals, none a known magnet or with a U, 83 quadrupole couplings lay typically 10% from the measured ones, but small ones can be far off, and in four salts with nearly degenerate d orbitals Fe's Mössbauer splittings were mostly 1.6 to 3 times too large."}, "notes": ["The gradients are for atoms at rest. Vzz is the tensor's principal value of largest size. A coupling is the size of eQVzz/h, for the isotope's tabulated quadrupole moment Q (Stone, IAEA, INDC(NDS)-0833, 2021). A site's number counts its element's sites in the structure's order.", "The gradients are those of the magnetic state, whose order, uneven filling of the orbitals or slight distortion can give a site a gradient or an asymmetry that the structure's symmetry forbids. Where it makes a site's atoms differ, the largest is given. An NQR line leaves out the hyperfine field of that order, which would split it.", "The remaining notes are on the crystal's structure and ground state.", "r²SCAN can give a metal moments that are too large, or that the real one lacks, and can choose the wrong order."], "caution": "Some of these results are doubtful; see the notes after them.", "values": {"sites": {"La1": {"Vzz_1e21_V_per_m2": 5.81, "asymmetry": 0.65, "Vzz_axis": "towards a neighbouring Si", "isotope": "139La", "quadrupole_coupling_size_MHz": 28.9, "highest_NQR_line_MHz": 5.93}, "La2": {"Vzz_1e21_V_per_m2": 5.79, "asymmetry": 0.72, "Vzz_axis": "at 89° to its shortest bond (to Ag)", "isotope": "139La", "quadrupole_coupling_size_MHz": 28.9, "highest_NQR_line_MHz": 5.85}, "La3": {"Vzz_1e21_V_per_m2": 9.61, "asymmetry": 0.24, "Vzz_axis": "towards a neighbouring Si", "isotope": "139La", "quadrupole_coupling_size_MHz": 47.9, "highest_NQR_line_MHz": 10.2}, "Ag": {"Vzz_1e21_V_per_m2": 17.4, "asymmetry": 0.11}, "Si1": {"Vzz_1e21_V_per_m2": -2.25, "asymmetry": 0.78}, "Si2": {"Vzz_1e21_V_per_m2": 1.58, "asymmetry": 0.52}}}, "structure": {"cell": {"a": 12.249, "b": 4.448, "c": 12.178}, "sites": [["La", "4c", 0.0535, 0.25, 0.1236], ["La", "4c", 0.2014, 0.25, 0.8094], ["La", "4c", 0.3718, 0.25, 0.0656], ["Ag", "4c", 0.1284, 0.25, 0.3728], ["Si", "4c", 0.3105, 0.25, 0.4972], ["Si", "4c", 0.4768, 0.25, 0.8212]], "relaxed_in": "r²SCAN", "starting_structure": "a guess, made by putting other elements into a known structure and scaling its cell"}, "ground_state": {"method": "r²SCAN", "program": "dft", "energy_above_hull_meV_per_atom": 34, "magnetic_order": "ferromagnetic"}, "notes_on_the_results": {"notes": ["At Ag, Si1 and Si2, a coarser mesh of k-points may change the gradient by up to a quarter, or by 0.04 × 10²¹ V/m² where it is small."]}, "run_times": {"this_property": ["r²SCAN single point with electric field gradients, 2 runs (24 atoms, spin-polarised): 1.9 min (126 k-points) and 3.6 min (288 k-points) on 16 vCPUs (Intel Xeon)."]}}